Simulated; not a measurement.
{"formula": "ZnCr2O7", "space_group": "P2_1", "property": "Bader charges", "method": {"name": "r²SCAN, with Bader's analysis of the density", "program": "our DFT code", "known_error": "In our tests on over 100 crystals, our DFT code's and VASP's mean charges of an element differed by 0.01 e in the median, and by about 0.3 e at most, in perchlorates, where our DFT code's match a calculation with all the electrons."}, "notes": ["Sites are numbered by element in the order of the structure's list, and are given only where an element's atoms differ by 0.05 e or more.", "A Bader charge is not an oxidation state: in a salt it's usually smaller, and in an alloy it also counts how the atoms share the space.", "Our own script averages the atoms' charges, and gives any maximum of the density on a bond between two like atoms of a non-metal or metalloid to those atoms.", "The remaining notes are on the crystal's structure and ground state.", "In a chromate or an alkali metal's vanadate, the gap in r²SCAN can be too wide, as four were by 15 to 23% in our tests."], "caution": "The crystal's structure or ground state is in some doubt; see the notes after the results.", "values": {"mean_charges_e": {"Zn": 1.48, "Cr": 2.21, "O": -0.84}, "charges_of_unlike_sites_e": {"O1": -0.89, "O2": -0.84, "O3": -0.81, "O4": -0.88, "O5": -0.88, "O6": -0.94, "O7": -0.65}, "mean_basin_volumes_Å3": {"Zn": 9.8, "Cr": 7.4, "O": 17.5}}, "structure": {"cell": {"a": 6.344, "b": 8.039, "c": 6.43, "beta": 102.32}, "sites": [["Zn", "2a", -0.0373, 0, 0.3505], ["Cr", "2a", 0.0721, 0.9154, 0.8497], ["Cr", "2a", 0.4414, 0.9986, 0.2565], ["O", "2a", 0.0547, 0.7337, 0.7392], ["O", "2a", 0.0014, 0.0565, 0.668], ["O", "2a", 0.0742, 0.4267, -0.0243], ["O", "2a", 0.2636, 0.9302, 0.3863], ["O", "2a", 0.3234, 0.4094, 0.6625], ["O", "2a", 0.3353, 0.9484, 0.9877], ["O", "2a", 0.4612, 0.1923, 0.2747]], "relaxed_in": "r²SCAN", "starting_structure": "a calculated one from the Alexandria database"}, "ground_state": {"method": "r²SCAN", "program": "our DFT code", "energy_above_hull_meV_per_atom": 49, "magnetic_order": "none"}, "notes_on_the_results": {"notes": ["The basins leave out 8% of the cell, where the density is under 0.001 electrons per bohr³.", "The remaining notes are on the crystal's structure and ground state.", "The crystal's relaxation moved far from the starting structure."]}, "run_times": {"this_property": ["Our DFT code, r²SCAN single point with Bader charges (20 atoms, 126 k-points): 22 s on 16 vCPUs (AMD EPYC)."]}}